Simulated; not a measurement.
{"material": "amorphous SiO₂/largely crystalline HfO₂ with an oxide layer of 75% Yb and 25% Sr", "family": "dipole layers between amorphous silica and largely crystalline hafnia", "design": {"dopant": "Yb", "codopant": "Sr", "share": 25}, "added_cations_1e14_per_cm2": {"Sr": 1.81, "Yb": 5.44}, "method": "Learned potentials made this structure. NEP89 quenched the two films, and PET-MAD relaxed them, and then, with every mass set to 25 u, melted the middle of the stack at 5000 K, held it at 3200 K for 4.5 ps, cooled it to 1400 K in 9 ps and then to 100 K, and relaxed it. r²SCAN in VASP at 420 eV (PAW, Γ point, dipole correction) then relaxed it for up to 12 steps, towards 0.12 eV/Å. Atoms tagged 0 stayed where the potentials put them, and those tagged 2 moved as one body. A threshold shift is the vacuum step of a blank, which is the same stack with a layer of HfO₂, less this stack's. The learned potential is poor for open 4f shells, so it melted Lu in place of Yb, and only the DFT relaxation tells the two apart. There Yb is trivalent, with its 4f electrons held in the core, so their levels are left out of the gap. Our DFT code has no PAW file of Eu, Gd or Yb with 4f in the core, so VASP calculated these cells. The undoped ones are our DFT code's.", "check_against_measurements": "This method missed its check: for six elements, differences between mean shifts were 0.32 V off, where 0.25 was allowed and predicting no change gives 0.44. That supports a large change's direction, and not its size. The other quantities are unchecked. Measured with Sr alone, in other stacks: the most negative of five caps of unknown dose (Kirsch et al., Applied Physics Letters, 2008), whose shifts were 0.25 to 0.6 V in size (Sivasubramani et al., VLSI Symposium 2007). No measured shift was compared for Yb.", "limits": "There is no silicon channel, gate metal or fixed charge, and the layer was put at the interface by hand. The potentials have no explicit long-range electrostatics. PET-MAD's energies favour large dipoles more than r²SCAN's do, so it probably exaggerates differences between layers. The slab's free faces can set its gap. The melt's height is fixed by an assumed volume for each oxide, which the added thickness mostly repeats.", "note": "This is one small glass. Its step scatters from glass to glass by 0.6 to 1.2 V, depending on the layer, so only the mean of many is a prediction. A state's shares are of its weight inside VASP's PAW spheres, and another division would give other shares.", "zero_of_the_shifts": "The blank only adds HfO₂ to HfO₂, which should shift nothing, yet its vacuum step lies 0.26 ± 0.05 V from that of the stack with no layer, for an unknown cause. So the zero of these shifts is unsure by about that much, and those from the blank were mostly more negative than the measured ones.", "threshold_shift_of_all_cells_V": {"mean": -0.468, "standard_error": 0.078, "cells": 127, "mean_from_the_stack_with_no_layer": -0.205}, "r2SCAN": {"vacuum_step_hafnia_less_silica_eV": -0.937, "slab_gap_eV": 4.007, "highest_filled_state_shares": {"O": 0.98, "Si": 0.01, "Hf": 0.0, "Sr": 0.0, "Yb": 0.01}, "lowest_empty_state_shares": {"O": 0.37, "Si": 0.07, "Hf": 0.06, "Sr": 0.1, "Yb": 0.41}, "threshold_shift_V": -0.358, "largest_force_left_eV_per_angstrom": 0.212, "dopants": {"Sr": {"effective_coordination_number": 4.22, "oxygen_bond_angstrom": 2.569, "share_of_its_oxygens_on_Si": 1.0, "share_of_its_oxygens_on_Hf": 0.0}, "Yb": {"effective_coordination_number": 5.0, "oxygen_bond_angstrom": 2.196, "share_of_its_oxygens_on_Si": 0.67, "share_of_its_oxygens_on_Hf": 0.38}}, "Si_O_Si_bridges": 39, "oxygens_on_one_Si": 18, "O_O_bonds": 0}, "structure_from_the_learned_potentials": {"cell_angstrom": [10.5, 10.5, 29.0], "elements": "O O Si O O O O Si O O O Si O O O Si O Si Si O O O O O O O Si O Si Si O O O Si O O Si O Si O Si O O O O Si O O Si O Si O O O O Si O O Si O O Si Si O O Si Si O Si Si O O O O Hf O O O O O O O O O Hf Hf O Hf Hf O O Hf O Hf O O O Hf O Hf Hf O O O O O O Hf Hf O O O Hf Hf O O Hf O Hf O O Hf O O O Hf O O O O Hf Hf O Hf O O O Hf O O O O Hf Hf Sr O Yb O O Yb Yb O Yb O O O Yb Yb O O Sr O O", "tags": "1000100110000110010010110010011010101111100110011111001110000100111100112212111222122212111221121121212122212211121212112222122111122211211121211111111111111111111", "positions_angstrom": [[6.319, 9.223, 9.883], [10.329, 9.98, 5.459], [3.38, 1.358, 6.162], [6.757, 5.049, 8.356], [0.822, 9.561, 9.97], [6.169, 8.656, 5.659], [4.841, 9.188, 7.841], [3.418, 10.423, 13.489], [3.498, 3.857, 16.198], [3.032, 5.545, 5.234], [8.821, 7.913, 5.535], [7.364, 7.682, 6.202], [7.902, 3.769, 6.387], [8.19, 7.639, 10.541], [2.868, 2.313, 10.336], [0.332, 0.782, 6.278], [10.494, 8.426, 7.568], [3.968, 2.154, 9.239], [10.331, 9.633, 8.657], [9.469, 2.91, 8.383], [9.971, 2.653, 10.935], [4.723, 3.605, 8.983], [4.998, 6.178, 10.019], [5.094, 0.917, 9.608], [10.488, 4.592, 6.679], [1.016, 7.548, 5.268], [9.962, 3.747, 9.681], [3.54, 8.05, 5.896], [9.413, 3.357, 6.823], [7.938, 7.443, 12.161], [6.995, 1.312, 15.094], [0.295, 0.471, 7.881], [8.88, 4.788, 10.209], [10.304, 8.426, 5.937], [5.402, 5.693, 15.238], [1.853, 0.997, 5.842], [2.171, 9.297, 10.94], [4.041, 5.697, 12.499], [6.01, 1.88, 13.856], [7.11, 2.15, 12.655], [8.258, 1.689, 16.168], [9.912, 2.078, 5.955], [6.963, 6.157, 5.899], [6.218, 4.492, 11.108], [0.83, 4.537, 9.16], [3.625, 4.202, 6.0], [1.872, 6.428, 7.4], [2.495, 0.026, 12.032], [7.644, 8.465, 9.265], [3.532, 9.269, 10.023], [5.683, 4.766, 9.518], [9.229, 2.981, 16.25], [3.558, 1.579, 7.769], [3.666, 2.724, 5.311], [5.175, 3.203, 14.219], [4.86, 9.819, 9.321], [4.879, 0.77, 13.377], [4.324, 0.111, 5.695], [2.386, 6.914, 5.916], [5.187, 4.408, 6.368], [7.48, 7.823, 7.802], [5.33, 5.876, 11.627], [4.714, 9.126, 6.24], [2.556, 3.998, 7.224], [1.943, 7.945, 11.732], [9.976, 5.605, 13.848], [4.967, 4.176, 15.558], [7.609, 1.642, 17.693], [6.7, 4.818, 6.745], [1.29, 4.928, 7.636], [10.084, 4.099, 13.306], [8.766, 9.698, 9.165], [6.36, 5.701, 23.702], [1.109, 8.455, 21.941], [2.993, 3.37, 18.179], [1.101, 5.727, 21.75], [0.933, 4.904, 17.807], [2.336, 0.587, 14.504], [9.726, 1.862, 19.438], [4.613, 8.457, 21.929], [4.612, 0.482, 21.744], [6.36, 0.451, 23.697], [4.517, 7.371, 18.017], [2.857, 5.702, 23.695], [9.862, 9.575, 22.238], [8.108, 1.738, 23.334], [4.698, 4.644, 18.338], [8.108, 6.986, 23.331], [1.103, 0.856, 19.587], [1.223, 2.264, 17.907], [2.836, 1.881, 19.808], [4.609, 1.739, 23.328], [4.608, 3.205, 21.939], [4.558, 0.726, 19.615], [8.075, 4.447, 18.168], [9.859, 8.139, 23.766], [2.218, 8.336, 16.245], [8.027, 0.613, 19.575], [6.357, 8.142, 23.753], [4.654, 6.07, 19.653], [4.609, 6.992, 23.323], [8.128, 8.82, 13.002], [6.357, 2.892, 23.762], [2.817, 9.844, 20.016], [1.105, 3.202, 21.938], [9.856, 5.698, 23.702], [8.115, 8.452, 21.941], [9.803, 8.515, 18.556], [9.854, 4.321, 22.231], [9.856, 2.89, 23.759], [6.505, 7.089, 19.508], [9.947, 4.555, 20.009], [8.222, 5.886, 19.644], [2.856, 4.323, 22.231], [6.427, 6.863, 12.306], [2.863, 8.141, 23.752], [2.875, 8.537, 18.301], [9.863, 0.449, 23.71], [9.997, 3.423, 18.1], [6.813, 8.051, 16.323], [2.857, 2.891, 23.758], [2.862, 9.574, 22.227], [8.115, 0.476, 21.753], [4.61, 5.726, 21.746], [9.843, 7.154, 20.095], [1.108, 1.738, 23.33], [2.864, 0.45, 23.695], [4.546, 9.888, 18.05], [6.43, 4.61, 20.148], [8.083, 9.599, 18.159], [6.294, 3.296, 18.484], [6.359, 4.323, 22.233], [8.106, 3.198, 21.938], [1.106, 6.988, 23.33], [9.832, 9.896, 20.105], [6.392, 1.829, 19.922], [8.107, 5.726, 21.749], [1.117, 5.956, 19.684], [6.309, 3.755, 16.454], [8.707, 6.888, 17.884], [1.105, 0.48, 21.749], [2.875, 7.115, 19.867], [6.366, 9.574, 22.228], [6.169, 8.621, 18.182], [1.619, 2.474, 12.254], [8.936, 6.251, 12.687], [8.385, 3.911, 11.999], [2.714, 4.56, 19.964], [1.033, 10.006, 18.071], [7.308, 5.812, 16.335], [8.214, 9.154, 15.256], [10.02, 8.512, 16.133], [0.658, 6.705, 16.297], [9.186, 5.866, 15.248], [0.936, 6.292, 14.125], [4.606, 2.127, 18.099], [1.009, 10.152, 15.958], [2.845, 7.137, 13.398], [1.046, 7.443, 18.272], [9.273, 0.455, 15.765], [7.763, 0.328, 11.322], [6.303, 9.805, 20.029], [3.814, 8.906, 13.713]]}, "structure_after_r2SCAN": {"cell_angstrom": [10.5, 10.5, 29.0], "elements": "O O Si O O O O Si O O O Si O O O Si O Si Si O O O O O O O Si O Si Si O O O Si O O Si O Si O Si O O O O Si O O Si O Si O O O O Si O O Si O O Si Si O O Si Si O Si Si O O O O Hf O O O O O O O O O Hf Hf O Hf Hf O O Hf O Hf O O O Hf O Hf Hf O O O O O O Hf Hf O O O Hf Hf O O Hf O Hf O O Hf O O O Hf O O O O Hf Hf O Hf O O O Hf O O O O Hf Hf Sr O Yb O O Yb Yb O Yb O O O Yb Yb O O Sr O O", "tags": "1000100110000110010010110010011010101111100110011111001110000100111100112212111222122212111221121121212122212211121212112222122111122211211121211111111111111111111", "positions_angstrom": [[6.315, 9.332, 9.842], [10.329, 9.98, 5.459], [3.38, 1.358, 6.162], [6.757, 5.049, 8.356], [0.784, 9.501, 9.966], [6.169, 8.656, 5.659], [4.841, 9.188, 7.841], [3.24, 10.643, 13.331], [3.061, 4.051, 15.754], [3.032, 5.545, 5.234], [8.821, 7.913, 5.535], [7.364, 7.682, 6.202], [7.902, 3.769, 6.387], [8.142, 7.705, 10.462], [2.768, 2.419, 10.273], [0.332, 0.782, 6.278], [10.494, 8.426, 7.568], [3.913, 2.185, 9.242], [10.331, 9.633, 8.657], [9.469, 2.91, 8.383], [9.831, 2.702, 10.921], [4.723, 3.605, 8.983], [4.849, 6.274, 9.816], [4.998, 0.939, 9.642], [10.488, 4.592, 6.679], [1.016, 7.548, 5.268], [9.938, 3.782, 9.661], [3.54, 8.05, 5.896], [9.413, 3.357, 6.823], [7.735, 7.625, 12.04], [6.655, 1.644, 14.8], [0.295, 0.471, 7.881], [8.863, 4.88, 10.083], [10.304, 8.426, 5.937], [4.718, 6.083, 14.902], [1.853, 0.997, 5.842], [2.124, 9.296, 10.954], [3.804, 5.929, 12.295], [5.722, 2.194, 13.52], [6.883, 2.369, 12.371], [7.951, 2.037, 15.794], [9.912, 2.078, 5.955], [6.963, 6.157, 5.899], [6.104, 4.739, 11.066], [0.829, 4.538, 9.159], [3.625, 4.202, 6.0], [1.872, 6.428, 7.4], [2.369, 0.148, 11.885], [7.612, 8.554, 9.214], [3.499, 9.238, 10.031], [5.6, 4.853, 9.456], [8.868, 3.355, 15.86], [3.558, 1.579, 7.769], [3.666, 2.724, 5.311], [4.908, 3.563, 13.817], [4.808, 9.838, 9.327], [4.593, 1.098, 13.122], [4.324, 0.111, 5.695], [2.386, 6.914, 5.916], [5.187, 4.408, 6.368], [7.48, 7.823, 7.802], [5.11, 6.109, 11.462], [4.714, 9.126, 6.24], [2.556, 3.998, 7.224], [1.932, 8.053, 11.899], [9.765, 5.772, 13.672], [4.513, 4.495, 15.153], [7.276, 2.027, 17.307], [6.7, 4.818, 6.745], [1.29, 4.928, 7.636], [9.876, 4.261, 13.17], [8.748, 9.764, 9.09], [5.917, 6.04, 23.247], [0.667, 8.794, 21.487], [2.588, 3.662, 17.773], [0.658, 6.066, 21.295], [0.478, 5.272, 17.434], [2.093, 0.851, 14.265], [9.307, 2.195, 19.043], [4.17, 8.796, 21.475], [4.169, 0.82, 21.29], [5.917, 0.79, 23.243], [4.075, 7.694, 17.618], [2.414, 6.041, 23.241], [9.419, 9.914, 21.784], [7.665, 2.076, 22.88], [4.249, 4.954, 17.897], [7.666, 7.325, 22.877], [0.686, 1.201, 19.154], [0.785, 2.64, 17.542], [2.435, 2.199, 19.358], [4.167, 2.078, 22.874], [4.165, 3.544, 21.484], [4.15, 1.049, 19.177], [7.641, 4.79, 17.757], [9.416, 8.478, 23.312], [1.823, 8.565, 15.835], [7.605, 0.954, 19.135], [5.914, 8.481, 23.299], [4.205, 6.376, 19.215], [4.166, 7.33, 22.868], [7.943, 9.018, 12.858], [5.914, 3.231, 23.308], [2.39, 10.177, 19.596], [0.662, 3.541, 21.484], [9.414, 6.036, 23.247], [7.672, 8.79, 21.487], [9.342, 8.845, 18.139], [9.412, 4.66, 21.777], [9.413, 3.229, 23.305], [6.063, 7.4, 19.075], [9.499, 4.898, 19.59], [7.778, 6.219, 19.229], [2.413, 4.662, 21.777], [6.181, 7.154, 12.122], [2.42, 8.48, 23.298], [2.448, 8.861, 17.921], [9.42, 0.788, 23.256], [9.57, 3.772, 17.736], [6.371, 8.301, 15.952], [2.414, 3.23, 23.304], [2.42, 9.913, 21.773], [7.672, 0.815, 21.299], [4.168, 6.065, 21.292], [9.377, 7.49, 19.674], [0.665, 2.077, 22.876], [2.421, 0.789, 23.241], [4.114, 10.2, 17.638], [5.978, 4.936, 19.703], [7.633, 9.954, 17.658], [5.869, 3.633, 18.057], [5.916, 4.662, 21.778], [7.663, 3.537, 21.484], [0.663, 7.327, 22.876], [9.386, 10.234, 19.646], [5.975, 2.154, 19.476], [7.664, 6.065, 21.295], [0.681, 6.308, 19.276], [5.881, 4.175, 16.046], [8.253, 7.224, 17.482], [0.662, 0.818, 21.295], [2.444, 7.441, 19.45], [5.923, 9.913, 21.773], [5.719, 8.928, 17.778], [1.569, 2.712, 12.222], [8.668, 6.378, 12.547], [8.202, 4.111, 11.85], [2.285, 4.899, 19.532], [0.672, 10.364, 17.638], [6.928, 6.156, 15.971], [7.774, 9.536, 15.035], [9.588, 8.848, 15.831], [0.195, 7.009, 16.0], [8.879, 6.092, 15.018], [0.708, 6.457, 13.97], [4.211, 2.442, 17.671], [0.642, 10.402, 15.55], [2.913, 7.322, 13.657], [0.605, 7.835, 17.93], [8.974, 0.822, 15.364], [7.865, 0.604, 11.124], [5.892, 10.131, 19.58], [3.777, 9.201, 13.71]]}, "run_times": ["melt and quench of 2 cells with the learned potential PET-MAD, 64 runs (163 atoms): 2,283 to 5,986 s each on 4 vCPUs (AMD EPYC, Intel Xeon).", "r²SCAN relaxation in VASP, 127 runs (163 atoms): 1,312 to 5,011 s each on 16 vCPUs (AMD EPYC, Intel Xeon).", "HSE06 single point in VASP, 4 runs (163 atoms): 970 to 1,998 s each on 16 vCPUs (AMD EPYC)."]}